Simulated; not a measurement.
{"formula": "RuAs3", "space_group": "P-1", "property": "Mössbauer parameters", "of": {"nucleus": "99Ru"}, "method": {"name": "r²SCAN", "program": "dft", "known_error": "In our tests its isomer shifts missed 11 measured ones by 0.06 mm/s on average, of a range of 1.9."}, "notes": ["The parameters are for atoms at rest. Velocities are for the γ ray of 89.4 keV. The coupling is eQVzz, for the excited level's tabulated quadrupole moment Q of +231 mb (Stone, IAEA, INDC(NDS)-0833, 2021). A site's number counts its element's sites in the structure's order.", "The isomer shift is against Ru metal, from the density at the nucleus by a straight line that is fitted to the measured shifts of 11 sites. Four of those are complex ions, which we calculated in salts of our own choice. We haven't compared this nucleus's calculated couplings with measured ones.", "Where the asymmetry is near 1, the signs and Vzz's axis say little."], "values": {"sites": {"Ru1": {"isomer_shift_mm_per_s": -0.48, "quadrupole_coupling_mm_per_s": -0.37, "Vzz_1e21_V_per_m2": -4.75, "asymmetry": 0.96, "Vzz_axis": "towards a neighbouring As"}, "Ru2": {"isomer_shift_mm_per_s": -0.49, "quadrupole_coupling_mm_per_s": 0.51, "Vzz_1e21_V_per_m2": 6.6, "asymmetry": 0.71, "Vzz_axis": "at 79° to its shortest bond (to As)"}}, "mean_isomer_shift_mm_per_s": -0.48}, "structure": {"cell": {"a": 6.222, "b": 6.33, "c": 8.641, "alpha": 111.36, "beta": 97.19, "gamma": 106.86}, "sites": [["Ru", "2i", 0.2214, 0.088, 0.4585], ["Ru", "2i", 0.2784, 0.8077, 0.8712], ["As", "2i", 0.1463, 0.3673, 0.154], ["As", "2i", 0.175, 0.0609, 0.7266], ["As", "2i", 0.1888, 0.5029, 0.5658], ["As", "2i", 0.3029, 0.4811, 0.9427], ["As", "2i", 0.3312, 0.0847, 0.1795], ["As", "2i", 0.3526, 0.739, 0.4153]], "relaxed_in": "r²SCAN", "starting_structure": "a guess, made by putting other elements into another crystal's structure, and relaxing or resizing it with learned potentials"}, "ground_state": {"method": "r²SCAN", "program": "dft", "energy_above_hull_meV_per_atom": 27, "magnetic_order": "none"}, "notes_on_the_results": {"notes": ["By Löwdin's projections, Ru1's d orbitals hold 7.43 electrons, and dxy + dx²−y² − (dxz + dyz)/2 − dz² is −0.19, with z along the axis of Vzz; Ru2's d orbitals hold 7.44 electrons, and dxy + dx²−y² − (dxz + dyz)/2 − dz² is +0.11, with z along the axis of Vzz. These counts move charge from anions to cations, so they compare only between sites with like neighbours, and to about 0.03 electron. A positive imbalance makes Vzz more positive, but uneven p orbitals, which aren't counted, often outweigh it.", "The remaining notes are on the crystal's structure and ground state.", "At its size, the gap in r²SCAN is typically 20 to 40% too narrow, by our tests, and can be under half the real one."]}, "run_times": {"this_property": ["r²SCAN single point with electric field gradients (16 atoms, 144 k-points): 17 s on 16 vCPUs (AMD EPYC).", "r²SCAN single point (16 atoms, 144 k-points): 25 s on 16 vCPUs (AMD EPYC).", "Together these used 11 vCPU-minutes."]}}